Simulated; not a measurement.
{"material": "amorphous Ta₂O₅", "defect": "interstitial Br", "method": "These results are calculated by density functional theory, in the hybrid HSE06 unless a key names another functional. The film is modelled by 6 periodic cells, with no surface, which were chosen from 8 for a low energy and a wide gap. First the learned potential PET-MAD-S 1.6 quenched them from the melt at about 70 K/ps, with springs to keep hot anions from pairing. r²SCAN then aged each by keeping whichever of over 100 local disturbances lowered it, and r²SCAN+rVV10 relaxed it to zero stress. Plain r²SCAN then relaxed its atoms once more. Each site is a random hollow of a cell. The film only relaxes about the defect, and isn't melted or annealed with it, so an impurity that was there during growth may be bonded otherwise. The search can move the defect by a bond or more, and to another place at each charge. Our plane-wave PAW DFT code relaxed each charge at fixed volume and spin, first in r²SCAN (500 eV) from distorted starts and from the neighbouring charges' structures, and then in HSE06 (450 eV) from the best of those, at Γ. Spin–orbit coupling and zero-point motion are left out. Charged cells have Kumagai and Oba's correction, and vertical levels that of Gake et al., both in our own code, with the film's dielectric constants from perturbation theory in r²SCAN, at Γ in one to three of its cells.", "known_error": "In our tests, mostly on vacancies, H and main-group guests in oxides and nitrides, a site's thermodynamic level in HSE06 moved by 0.05 eV in VASP at the same structures (root mean square), by 0.2 in a cell four times as large, and by 0.2 with 60% more starts, which moved a mean of six sites by 0.1. Most hardly moved, and a few by 1 eV or more. Those starts moved HSE06's vertical levels by 0.4 eV, and formation energies in both HSE06 and r²SCAN by 0.2, apart from two sites in Si₃N₄. Where we compared them, HSE06's gaps of such cells lay from about 1.5 eV under measured ones (SiO₂ and AlN) to about 1 over (Nb₂O₅), so whether a level near an edge is in a real film's gap isn't settled.", "check_against_measurements": "In HSE06, eleven vertical levels in amorphous oxides were 0.9 eV from measured absorption, photoemission and detrapping energies (root mean square), which misses our bar of 0.6, though an absorption also has the attraction that these leave out. The error in a change was 1.2 eV, against 2.1 for predicting none. HSE06's thermodynamic levels in two silicate glasses failed against redox potentials in melts: under 80% of pairs were in order, and changes were worse than predicting none. A melt compensates each charge and these cells don't, and the errors follow the defect's charge, by about 1 eV for each unit.", "definitions": "A level is the Fermi level at which two relaxed charges are equal in energy, whatever barrier lies between them. A vertical level keeps the atoms of its first charge, and has no attraction between electron and hole. Each method's edges are its own highest filled and lowest empty levels of the same cell with nothing added. They can be tail states, and they and the film's own traps can lie on the miscoordinated atoms that a fast quench leaves. U is the level at which a charge gains an electron less that at which it loses one. It is given only at sites where every carrier is on or beside the defect, so its mean needn't be the difference of the mean levels. A carrier counts as spread if under about half of it lies in a sphere of 15 atoms' volume. So small a cell can't hold a shallow, hydrogen-like state. A state with no unpaired electron is spin-restricted. Each method has its own state of each charge, which is the lowest that it found, except that one with a spread carrier has to be 0.7 eV lower to count, and one with a carrier trapped elsewhere 0.5 eV. Charges that weren't tried can be lower, as the film itself can trap further carriers. A bond is any contact within 0.45 Å of the covalent radii's sum that no third atom bridges at over 80°. Formation energies have the Fermi level at the method's own valence edge, and exchange atoms with solid Br₂. They leave out what the glass itself gained, where undoing the defect shows a gain. An atom's spin or share is that in its Voronoi cell.", "charges_tried": ["+1", "0", "−1"], "site": "5 of 6", "place_angstrom": [9.89, 2.25, 1.3], "the_host_cells_atoms_by_number_of_bonds_in_r2scan": {"O": {"2": 46, "3": 28, "4": 1}, "Ta": {"5": 4, "6": 22, "7": 4}}, "structure_before_relaxing_made_from_the_r2scan_host": {"lattice_angstrom": [[11.188, -0.169, 0.145], [-0.169, 11.082, -0.002], [0.145, -0.003, 11.201]], "positions_angstrom": {"O1": [6.1, 0.51, 3.44], "O2": [3.11, 2.19, 7.35], "O3": [4.38, 4.87, 0.02], "O4": [6.13, 5.09, 5.58], "O5": [0.82, 10.47, 2.0], "O6": [4.6, 9.61, 4.82], "O7": [9.09, 10.78, 1.97], "O8": [0.57, 0.98, 8.39], "O9": [0.73, 4.13, 7.54], "O10": [9.71, 7.68, 3.4], "O11": [3.5, 2.63, 1.59], "O12": [9.59, 8.35, 9.29], "O13": [4.01, 9.97, 1.25], "O14": [8.76, 10.92, 9.41], "O15": [4.6, 9.09, 10.07], "O16": [3.33, 5.51, 2.93], "O17": [3.1, 0.1, 9.02], "O18": [5.71, 1.5, 1.23], "O19": [4.59, 2.23, 10.13], "O20": [6.05, 4.83, 8.09], "O21": [6.39, 0.8, 9.21], "O22": [9.71, 0.14, 6.88], "O23": [9.81, 6.3, 5.38], "O24": [10.11, 3.0, 6.06], "O25": [3.86, 6.84, 5.2], "O26": [0.37, 4.98, 4.87], "O27": [10.15, 3.55, 3.37], "O28": [6.95, 10.17, 12.5], "O29": [2.79, 3.98, 9.33], "O30": [-0.03, 6.55, 7.56], "O31": [8.14, 2.35, 8.05], "O32": [9.14, 8.61, 0.85], "O33": [0.93, 9.66, 8.52], "O34": [7.57, 3.11, 5.21], "O35": [7.09, 9.66, 7.77], "O36": [0.01, 6.6, 10.35], "O37": [0.49, 1.55, 3.14], "O38": [0.89, 6.17, 2.88], "O39": [8.79, 1.08, 3.94], "O40": [1.52, 7.44, 5.15], "O41": [5.89, 5.18, 2.36], "O42": [2.36, 9.25, 3.44], "O43": [8.45, 7.59, 7.0], "O44": [1.82, 1.86, 10.88], "O45": [2.09, 7.64, 9.39], "O46": [1.74, 10.23, 5.74], "O47": [2.69, 7.3, 1.06], "O48": [7.92, 6.28, 9.79], "O49": [4.79, 10.83, 7.16], "O50": [7.19, 0.45, 6.14], "O51": [6.9, 3.79, 10.48], "O52": [0.43, 8.21, 1.3], "O53": [1.65, 4.66, 0.56], "O54": [2.71, 4.32, 5.5], "O55": [5.72, 6.98, 11.16], "O56": [10.16, 5.57, 1.59], "O57": [7.99, 1.14, 0.3], "O58": [3.09, 0.8, 3.71], "O59": [7.5, 2.82, 2.52], "O60": [0.53, 1.07, 5.44], "O61": [8.24, 5.35, 3.58], "O62": [7.25, 9.03, 10.39], "O63": [5.06, 3.07, 3.88], "O64": [3.33, 8.65, 7.23], "O65": [7.87, 9.23, 5.02], "O66": [10.68, -0.37, -0.19], "O67": [5.18, 7.85, 2.11], "O68": [5.91, 7.12, 8.54], "O69": [3.61, 5.64, 7.52], "O70": [5.64, 2.48, 7.24], "O71": [10.62, 9.77, 4.23], "O72": [2.04, 9.85, 10.88], "O73": [10.64, 8.9, 6.71], "O74": [8.71, 4.79, 7.34], "O75": [5.92, 7.94, 6.22], "Ta76": [8.67, 10.23, 11.2], "Ta77": [4.54, 1.67, 2.87], "Ta78": [6.48, 2.0, 10.72], "Ta79": [6.83, 4.14, 3.71], "Ta80": [2.9, 3.38, -0.1], "Ta81": [3.0, 8.69, 5.35], "Ta82": [2.57, 3.99, 7.44], "Ta83": [1.21, 0.3, 10.06], "Ta84": [7.77, 7.99, 8.67], "Ta85": [10.18, 5.46, 3.55], "Ta86": [0.65, 6.26, 0.85], "Ta87": [8.11, 0.46, 7.83], "Ta88": [3.06, 9.19, 9.05], "Ta89": [5.53, 8.94, 0.55], "Ta90": [11.35, 10.69, 7.07], "Ta91": [5.21, 6.3, 6.72], "Ta92": [6.24, 5.57, 9.9], "Ta93": [4.51, 6.12, 1.58], "Ta94": [7.18, 3.6, 6.96], "Ta95": [10.26, 9.18, 2.29], "Ta96": [4.57, 1.22, 8.19], "Ta97": [10.3, 2.02, 4.45], "Ta98": [7.61, 0.88, 2.38], "Ta99": [10.47, 4.8, 6.7], "Ta100": [0.14, 7.77, 8.89], "Ta101": [9.44, 8.26, 5.37], "Ta102": [1.36, 0.01, 3.9], "Ta103": [2.2, 5.79, 4.43], "Ta104": [6.16, 9.85, 5.91], "Ta105": [2.3, 9.15, 1.49], "Br106": [9.89, 2.25, 1.3]}}, "gap_in_hse06_ev": 4.89, "gap_in_r2scan_ev": 3.77, "levels": [{"charges": "+1/0", "above_valence_edge_in_hse06_ev": 2.35, "below_conduction_edge_in_hse06_ev": 2.54, "above_valence_edge_in_r2scan_ev": 1.46}, {"charges": "0/−1", "above_valence_edge_in_hse06_ev": 2.21, "below_conduction_edge_in_hse06_ev": 2.68, "above_valence_edge_in_r2scan_ev": 1.36}, {"charges": "+1/−1", "above_valence_edge_in_hse06_ev": 2.28, "below_conduction_edge_in_hse06_ev": 2.61, "above_valence_edge_in_r2scan_ev": 1.41}], "vertical_levels": [{"from_charge": "0", "to_charge": "+1", "above_valence_edge_in_hse06_ev": 0.04, "below_conduction_edge_in_hse06_ev": 4.84}, {"from_charge": "0", "to_charge": "−1", "above_valence_edge_in_hse06_ev": 3.72, "below_conduction_edge_in_hse06_ev": 1.17}, {"from_charge": "−1", "to_charge": "0", "above_valence_edge_in_hse06_ev": 1.09, "below_conduction_edge_in_hse06_ev": 3.8}], "u_by_charge_in_hse06_ev": {"0": -0.14}, "states_in_hse06": [{"charge": "+1", "unpaired_electrons": 0, "carriers": "on or beside the defect", "lowest_of_the_charges_tried_at_fermi_levels": "below 2.28 eV", "formation_energy_in_r2scan_ev": -0.33, "correction_included_in_hse06_ev": 0.25, "bonds_of_the_added_Br": "O at 1.82 Å", "new_bonds_between_anions": ["O57–Br106 at 1.82 Å"], "unpaired_electrons_tried_in_either_method": [0, 2], "starts": {"HSE06": 1, "r²SCAN": 17}, "largest_force_ev_per_angstrom": 0.017, "relaxed_positions_of_atoms_that_moved_over_0.15_angstrom": {"O12": [9.53, 8.46, 9.4], "O14": [8.59, 10.95, 9.54], "O22": [9.71, 0.06, 7.03], "O28": [7.01, 10.32, 12.23], "O32": [9.21, 8.43, 0.91], "O57": [8.1, 1.52, 0.31], "O62": [7.24, 8.85, 10.41], "Ta76": [8.76, 9.95, 11.16], "Ta78": [6.32, 2.04, 10.61], "Br106": [9.55, 2.61, 0.08]}}, {"charge": "0", "unpaired_electrons": 1, "carriers": "on or beside the defect", "formation_energy_in_r2scan_ev": 1.13, "bonds_of_the_added_Br": "none", "atoms_with_most_spin": [{"atom": "Br106", "spin": 0.85}, {"atom": "O57", "spin": 0.11, "from_the_added_atom_angstrom": 2.7, "bonds": "Ta at 2.04, Ta at 2.12, Ta at 2.17 Å"}], "unpaired_electrons_tried_in_either_method": [1], "starts": {"HSE06": 1, "r²SCAN": 25}, "largest_force_ev_per_angstrom": 0.022, "relaxed_positions_of_atoms_that_moved_over_0.15_angstrom": {"Br106": [9.9, 2.96, -0.4]}}, {"charge": "−1", "unpaired_electrons": 0, "lowest_of_the_charges_tried_at_fermi_levels": "above 2.28 eV", "formation_energy_in_r2scan_ev": 2.49, "correction_included_in_hse06_ev": -0.1, "bonds_of_the_added_Br": "Ta at 2.62 Å", "unpaired_electrons_tried_in_either_method": [0], "starts": {"HSE06": 1, "r²SCAN": 16}, "largest_force_ev_per_angstrom": 0.018, "relaxed_positions_of_atoms_that_moved_over_0.15_angstrom": {"O2": [3.08, 1.99, 7.24], "O9": [0.99, 4.02, 7.28], "O26": [0.41, 5.05, 5.02], "O29": [2.92, 3.85, 9.24], "O36": [0.04, 6.78, 10.44], "O52": [0.44, 8.17, 1.46], "O54": [2.89, 4.29, 5.39], "O70": [5.5, 2.56, 7.29], "O74": [8.55, 4.81, 7.16], "Ta82": [2.75, 3.86, 7.3], "Ta85": [10.23, 5.47, 3.69], "Ta99": [10.44, 4.69, 6.94], "Br106": [10.06, 3.86, -1.79]}}]}